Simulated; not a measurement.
{"formula": "KTl2BS3", "space_group": "P2_1/m", "property": "refractive index and optical absorption", "method": {"name": "r²SCAN+rVV10 by independent particles, moved to HSE06's gap, without excitons, local fields, phonons or spin–orbit coupling", "program": "dft", "known_error": "In our tests on 54 crystals with direct gaps over 1.2 eV, it missed the refractive index measured below the gap by 3% on average, while Abbe numbers were about a quarter too high, and absorption near the edge was often only half the measured."}, "notes": ["Local fields, which are strong in a molecule or a molecular ion, would lower the index most along its bonds, and can halve the birefringence. If p, d or f levels of Tl form a band edge, spin–orbit coupling mixes them, which can brighten a weak or forbidden transition, though not one that parity forbids, and can shrink the spread between polarisations.", "The onsets share the error of HSE06's gap. In our tests on 56 compounds of Tl, Pb or Bi, HSE06 without spin–orbit coupling missed the measured gap by 0.5 eV on average, and was usually too wide.", "Coordinates of k are in the reciprocal axes of the conventional cell.", "The remaining notes are on the crystal's structure and ground state.", "The gap in r²SCAN+rVV10 is typically 20 to 30% too narrow, by our tests.", "With spin–orbit coupling a gap in r²SCAN+rVV10 is usually too narrow, so it needn't be nearer the real one than the gap without."], "caution": "Some of these results are doubtful; see the notes after them.", "structure": {"cell": {"a": 5.5, "b": 9.562, "c": 6.628, "beta": 96.9}, "sites": [["K", "2e", 0.2031, 0.25, 0.0495], ["Tl", "4f", 0.257, 0.5494, 0.6594], ["B", "2e", 0.6038, 0.25, 0.7395], ["S", "2e", 0.3298, 0.25, 0.5512], ["S", "4f", 0.2678, 0.5844, 0.1661]], "relaxed_in": "r²SCAN+rVV10", "starting_structure": "a calculated one, made by putting other elements into a structure from the Materials Project or the Crystallography Open Database and relaxing it with the learned potential PET-OMat"}, "values": {"refractive_index_at_long_wavelengths": 2.54, "electronic_permittivity": 6.44, "refractive_index_at_589_nm": 2.83, "refractive_index_at_589_nm_by_polarisation": {"at 41° from a": 2.52, "at 47° from c": 2.79, "along b": 3.14}, "birefringence_at_long_wavelengths": 0.363, "birefringence_at_589_nm": 0.62, "abbe_number": null, "onset_of_direct_absorption_at_1_per_μm_eV": 2.43, "onset_above_band_gap_eV": 0.51, "onset_of_direct_absorption_at_10_per_μm_eV": 2.82, "direct_absorption_at_589_nm_per_μm": 0.075, "efficiency_of_an_ideal_solar_cell_0.5_μm_thick_by_direct_absorption_percent": 12.1}, "ground_state": {"method": "r²SCAN+rVV10", "program": "dft", "energy_above_hull_meV_per_atom": 5, "magnetic_order": "none"}, "notes_on_the_results": {"notes": ["Every transition is moved up by 0.31 eV, which makes the least direct gap 1.91 eV, as in HSE06. That is also its band gap.", "The transition across r²SCAN+rVV10's least direct gap, at the zone-boundary point k = (0, 0, 0.5), is forbidden or nearly so: its Kane energy 2|p|²/m is under 0.01 eV. The first transition at that point whose mean Kane energy is 1 eV or more lies 0.84 eV higher.", "Direct absorption that is under 1 per μm, but can still matter in a thick piece, begins at the least direct gap of 1.91 eV.", "Some polarisation reaches 1 per μm at 2.35 eV, and at 2.98 eV all of them do, a spread of 0.63 eV. The first polarisation lies along b and the last at 26° from a, 90° apart.", "Up to 9 eV, the mean ε₂, smoothed by 0.1 eV, has a peak of 10 at 4.5 eV.", "Light of 589 nm lies above the direct gap, so the index there is the real part of a complex one, which we haven't tested and which can change fast with the wavelength. The mean index rises by 0.3714 from 656 to 486 nm, for an Abbe number of 4.9, which doesn't count, since the crystal absorbs at or near those wavelengths.", "Sunlight (AM1.5G) offers 16.7 mA/cm² above the band gap of 1.91 eV, of which a film 500 nm thick on a mirror, with no reflection at its front, absorbs 8.2. With only the radiative loss of a perfect absorber with that gap, a film's efficiency would be 12.1%.", "Spin–orbit coupling, which is left out, narrows the least direct gap by 0.24 eV, and may move the onsets by as much. The absorption at 589 nm could then be much stronger."]}, "run_times": {"this_property": ["HSE06 single point with band energies (14 atoms, 45 k-points, bands at 6 k-points): 28 s on 16 vCPUs (AMD EPYC).", "r²SCAN+rVV10 single point with independent-particle optics (14 atoms, 48 k-points, 24-point k-mesh for the optics, 120 bands, k·p interpolation between the k-points): 1.9 min on 4 vCPUs (Intel Xeon).", "r²SCAN+rVV10 single point with independent-particle optics (14 atoms, 48 k-points, 1 k-point for the optics, 25 empty bands): 45 s on 4 vCPUs (Intel Xeon).", "Together these used 18 vCPU-minutes."]}}